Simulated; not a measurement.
{"formula": "Na", "space_group": "Im-3m", "property": "sound speeds, the Debye temperature, and rough estimates of the thermal conductivity", "method": {"name": "Christoffel's equation for sound, starting from the crystal as relaxed in r²SCAN+D4", "program": "dft", "run_in": "r²SCAN+D4", "by_quantity": ["Debye temperature, longitudinal speed of sound, transverse speed of sound: r²SCAN+D4, from the elastic constants"], "in_general": "The elastic constants, from strained cells in the ground state's own method, give the speeds and the Debye temperature. Cahill's model gives the conductivity of a glass, and Slack's formula a rough one for the crystal, with no scattering calculated and the anharmonicity guessed from Poisson's ratio. In our test on 51 measured crystals, with r²SCAN's elastic constants, Slack's was typically off by a factor of 2.6, either way. The ground state's own program gives the stresses. Our own scripts fit the elastic constants to them, and apply the published formulas."}, "structure": {"cell": {"a": 4.22}, "sites": [["Na", "2a", 0, 0, 0]], "relaxed_in": "r²SCAN+D4", "starting_structure": "a measured one from the Crystallography Open Database"}, "values": {"longitudinal_sound_speed_of_a_polycrystal_in_km/s": 3.39, "shear_sound_speed_of_a_polycrystal_in_km/s": 1.7, "Debye_mean_of_the_sound_speeds_in_km/s": 1.77, "highest_sound_speed_in_any_direction_in_km/s": 4.0, "lowest_sound_speed_in_any_direction_in_km/s": 0.89, "acoustic_impedance_of_a_polycrystal_in_MRayl": 3.4, "Debye_temperature_from_the_elastic_constants_in_K": 157, "least_lattice_thermal_conductivity_at_300_K_by_Cahill's_model_in_W/(m_K)": 0.33, "lattice_thermal_conductivity_at_300_K_by_Slack's_formula_in_W/(m_K)": null}, "notes_on_the_results": {"notes": ["Sound, from the elastic constants by the DFT code's r²SCAN+D4: in a polycrystal 3.39 km/s lengthwise and 1.70 in shear, from a bulk modulus of 7.8 GPa, a shear modulus of 2.9 GPa and a density of 1.02 g/cm³. Its acoustic impedance is 3.4 MRayl.", "The three waves' speeds in km/s are 2.95, 2.51 and 2.51 along a. Over all directions they range from 0.89 to 4.00.", "Debye temperature: 157 K, from a mean speed of 1.77 km/s, which is over the single crystal's directions and weights the slowest waves most.", "Cahill's model gives 0.33 W/(m K) at 300 K for the conductivity that its lattice would have as a glass, which is roughly the least that it could have.", "In r²SCAN+D4 it is a metal, whose electrons carry and scatter heat, so Slack's estimate is left out.", "A scan of these strained cells with the program dftd4 found no sharp step in D4."]}, "run_times": {"this_calculation": ["r²SCAN+D4 relaxation in a fixed cell for the elastic constants, 2 runs (1 atom, 22×22×22 k-mesh, 1 step): 5 to 6 s each on 16 vCPUs (AMD EPYC).", "r²SCAN+D4 relaxation in a fixed cell for the elastic constants (1 atom, 22×22×22 k-mesh, 1 step): 5 s on 4 vCPUs (Intel Xeon).", "dftd4, D4 dispersion coefficients under strain (1 atom): 1 s on 4 vCPUs (AMD EPYC).", "Together these used 3.3 vCPU-minutes."]}}